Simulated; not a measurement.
{"material": "amorphous SiO₂/largely crystalline HfO₂ with an oxide layer of 75% Yb and 25% Mg", "family": "dipole layers between amorphous silica and largely crystalline hafnia", "design": {"dopant": "Mg", "codopant": "Yb", "share": 75}, "added_cations_1e14_per_cm2": {"Mg": 1.81, "Yb": 5.44}, "method": "Learned potentials made this structure. NEP89 quenched the two films, and PET-MAD relaxed them, and then, with every mass set to 25 u, melted the middle of the stack at 5000 K, held it at 3200 K for 4.5 ps, cooled it to 1400 K in 9 ps and then to 100 K, and relaxed it. r²SCAN in VASP at 420 eV (PAW, Γ point, dipole correction) then relaxed it for up to 12 steps, towards 0.12 eV/Å. Atoms tagged 0 stayed where the potentials put them, and those tagged 2 moved as one body. A threshold shift is the vacuum step of a blank, which is the same stack with a layer of HfO₂, less this stack's. The learned potential is poor for open 4f shells, so it melted Lu in place of Yb, and only the DFT relaxation tells the two apart. There Yb is trivalent, with its 4f electrons held in the core, so their levels are left out of the gap. Our DFT code has no PAW file of Eu, Gd or Yb with 4f in the core, so VASP calculated these cells. The undoped ones are our DFT code's.", "check_against_measurements": "This method missed its check: for six elements, differences between mean shifts were 0.32 V off, where 0.25 was allowed and predicting no change gives 0.44. That supports a large change's direction, and not its size. The other quantities are unchecked. No measured shift was compared for Yb.", "limits": "There is no silicon channel, gate metal or fixed charge, and the layer was put at the interface by hand. The potentials have no explicit long-range electrostatics. PET-MAD's energies favour large dipoles more than r²SCAN's do, so it probably exaggerates differences between layers. The slab's free faces can set its gap. The melt's height is fixed by an assumed volume for each oxide, which the added thickness mostly repeats.", "note": "This is one small glass. Its step scatters from glass to glass by 0.6 to 1.2 V, depending on the layer, so only the mean of many is a prediction. A state's shares are of its weight inside VASP's PAW spheres, and another division would give other shares.", "zero_of_the_shifts": "The blank only adds HfO₂ to HfO₂, which should shift nothing, yet its vacuum step lies 0.26 ± 0.05 V from that of the stack with no layer, for an unknown cause. So the zero of these shifts is unsure by about that much, and those from the blank were mostly more negative than the measured ones.", "threshold_shift_of_all_cells_V": {"mean": -0.277, "standard_error": 0.067, "cells": 126, "mean_from_the_stack_with_no_layer": -0.003}, "r2SCAN": {"vacuum_step_hafnia_less_silica_eV": -0.638, "slab_gap_eV": 4.186, "highest_filled_state_shares": {"O": 0.92, "Si": 0.0, "Hf": 0.04, "Mg": 0.0, "Yb": 0.04}, "lowest_empty_state_shares": {"O": 0.29, "Si": 0.05, "Hf": 0.49, "Mg": 0.01, "Yb": 0.15}, "threshold_shift_V": -1.361, "largest_force_left_eV_per_angstrom": 0.136, "dopants": {"Mg": {"effective_coordination_number": 4.26, "oxygen_bond_angstrom": 2.043, "share_of_its_oxygens_on_Si": 0.44, "share_of_its_oxygens_on_Hf": 0.56}, "Yb": {"effective_coordination_number": 4.94, "oxygen_bond_angstrom": 2.171, "share_of_its_oxygens_on_Si": 0.25, "share_of_its_oxygens_on_Hf": 0.71}}, "Si_O_Si_bridges": 44, "oxygens_on_one_Si": 8, "O_O_bonds": 0}, "HSE06_on_that_structure": {"slab_gap_eV": 5.216}, "structure_from_the_learned_potentials": {"cell_angstrom": [10.5, 10.5, 29.0], "elements": "O O O O Si O O Si O O O Si O O Si O O Si O O O O O O O O O O Si O Si O Si O O Si O Si O O O O Si O Si O O Si O O Si Si Si O O Si O O O O O Si Si O Si Si O Si Si Si O O O O O O O O O O O Hf Hf O Hf Hf O O O O O O O O O O O O O Hf O Hf O Hf O O O Hf O O O O Hf O O O O O Hf O Hf O Hf Hf Hf Hf Hf Hf Hf Hf O O O Hf Hf O O Hf O O O Hf O Hf O O O O O Mg O O O Mg Yb Yb O Yb O Yb Yb Yb O", "tags": "1011110101001111001100110100100110001000100101010101011100000001010010011121111122212121112221212222221212111222111122121121111121221222222211121111111111111111111", "positions_angstrom": [[1.347, 2.168, 9.772], [8.316, 8.392, 5.59], [9.207, 7.012, 15.443], [10.265, 9.292, 12.229], [1.505, 2.394, 11.35], [8.143, 4.869, 12.98], [6.318, 6.711, 5.412], [4.195, 3.606, 10.649], [1.421, 1.264, 5.666], [6.13, 0.809, 10.655], [6.534, 1.057, 6.091], [5.37, 5.598, 6.103], [3.892, 10.017, 10.29], [4.079, 4.889, 9.662], [7.179, 8.608, 11.41], [2.684, 3.494, 11.585], [9.181, 1.003, 5.732], [1.27, 0.757, 8.963], [5.639, 8.228, 11.055], [7.92, 2.23, 11.975], [0.269, 9.429, 5.866], [5.67, 9.144, 5.898], [3.112, 8.226, 11.985], [3.604, 7.444, 9.444], [2.613, 5.385, 7.707], [1.69, 8.748, 14.31], [7.86, 4.992, 8.268], [8.038, 2.604, 7.448], [2.912, 7.869, 13.59], [3.978, 0.631, 5.866], [2.709, 4.539, 6.322], [9.146, 5.902, 10.468], [4.049, 8.443, 10.686], [3.137, 3.019, 6.62], [5.168, 0.045, 8.164], [8.206, 8.943, 8.491], [1.107, 10.003, 9.957], [0.126, 0.5, 6.249], [1.202, 4.577, 5.73], [2.591, 0.856, 8.036], [5.333, 3.766, 11.7], [9.595, 8.329, 7.912], [6.825, 8.054, 6.173], [2.612, 6.302, 13.679], [2.78, 1.459, 6.535], [4.205, 2.19, 9.78], [8.992, 4.563, 5.928], [8.794, 6.065, 12.088], [10.44, 6.802, 5.938], [6.111, 1.467, 13.475], [10.389, 5.257, 6.411], [0.361, 10.423, 11.358], [3.793, 6.082, 8.547], [7.338, 9.919, 12.381], [9.173, 3.453, 9.82], [6.823, 0.944, 12.125], [3.939, 5.173, 5.435], [8.042, 10.459, 7.925], [7.034, 8.044, 7.802], [0.086, 0.824, 7.862], [4.993, 6.322, 7.504], [9.786, 8.22, 6.297], [7.77, 4.099, 6.918], [8.05, 8.869, 10.072], [9.235, 4.966, 9.137], [4.835, 0.678, 9.655], [6.305, 4.276, 6.26], [5.329, 0.082, 6.541], [9.276, 2.488, 11.087], [7.97, 1.132, 6.813], [10.423, 5.112, 8.045], [9.696, 0.957, 10.793], [4.496, 3.642, 19.976], [9.9, 3.525, 19.918], [5.796, 7.112, 23.534], [9.849, 7.157, 20.006], [7.674, 4.931, 16.237], [9.827, 10.14, 15.488], [4.955, 1.864, 17.577], [3.474, 5.124, 16.646], [8.558, 1.861, 21.772], [1.838, 8.858, 23.16], [4.424, 0.109, 22.061], [1.471, 0.955, 12.109], [9.672, 3.611, 22.061], [6.631, 5.561, 19.647], [5.836, 5.355, 21.578], [7.537, 1.907, 16.533], [6.253, 7.116, 16.179], [5.553, 5.122, 18.089], [8.238, 7.107, 23.586], [2.986, 0.108, 23.585], [3.309, 5.359, 21.773], [10.2, 0.002, 19.901], [0.545, 7.11, 23.532], [1.706, 9.658, 17.672], [5.796, 3.608, 23.536], [0.588, 8.857, 21.575], [2.986, 3.608, 23.588], [1.838, 5.358, 23.16], [8.237, 0.108, 23.585], [7.09, 8.857, 23.162], [1.613, 6.882, 18.91], [1.838, 1.856, 23.161], [4.558, 9.065, 17.82], [0.586, 5.359, 21.574], [9.776, 1.602, 17.801], [0.384, 8.655, 19.136], [4.779, 6.985, 19.965], [3.309, 1.86, 21.772], [8.56, 8.858, 21.771], [8.558, 5.36, 21.77], [8.164, 6.863, 17.133], [4.295, 8.184, 14.362], [7.02, 7.462, 18.826], [0.116, 3.154, 11.887], [8.237, 3.61, 23.588], [5.836, 1.85, 21.578], [5.231, 8.915, 15.92], [0.586, 1.85, 21.576], [3.375, 0.469, 17.913], [7.145, 3.423, 19.402], [7.089, 1.857, 23.162], [5.839, 8.977, 19.409], [5.655, 2.137, 19.467], [0.176, 5.366, 19.233], [0.501, 1.812, 19.457], [5.792, 1.558, 15.618], [4.423, 3.61, 22.065], [5.453, 5.196, 16.147], [2.986, 7.108, 23.586], [5.837, 8.856, 21.578], [1.79, 4.113, 18.832], [9.674, 0.109, 22.059], [7.089, 5.358, 23.163], [3.309, 8.858, 21.771], [0.546, 3.61, 23.53], [4.424, 7.11, 22.062], [5.796, 0.11, 23.534], [0.545, 0.109, 23.532], [2.122, 1.724, 16.604], [8.5, 0.105, 17.134], [0.559, 4.194, 14.735], [9.674, 7.109, 22.059], [4.158, 0.184, 15.76], [6.82, 10.092, 15.813], [4.678, 0.22, 19.864], [5.608, 3.548, 14.998], [9.356, 8.65, 17.77], [9.253, 5.114, 14.884], [8.467, 5.516, 18.701], [7.15, 10.36, 18.693], [7.876, 7.411, 12.252], [6.557, 3.589, 13.116], [8.545, 3.489, 17.737], [1.382, 10.438, 15.735], [10.21, 6.366, 12.85], [1.286, 4.95, 13.018], [2.356, 1.34, 19.307], [1.686, 3.846, 16.571], [3.412, 5.507, 18.882], [10.008, 8.432, 14.1], [10.324, 4.742, 17.293]]}, "structure_after_r2SCAN": {"cell_angstrom": [10.5, 10.5, 29.0], "elements": "O O O O Si O O Si O O O Si O O Si O O Si O O O O O O O O O O Si O Si O Si O O Si O Si O O O O Si O Si O O Si O O Si Si Si O O Si O O O O O Si Si O Si Si O Si Si Si O O O O O O O O O O O Hf Hf O Hf Hf O O O O O O O O O O O O O Hf O Hf O Hf O O O Hf O O O O Hf O O O O O Hf O Hf O Hf Hf Hf Hf Hf Hf Hf Hf O O O Hf Hf O O Hf O O O Hf O Hf O O O O O Mg O O O Mg Yb Yb O Yb O Yb Yb Yb O", "tags": "1011110101001111001100110100100110001000100101010101011100000001010010011121111122212121112221212222221212111222111122121121111121221222222211121111111111111111111", "positions_angstrom": [[1.408, 2.155, 9.778], [8.316, 8.392, 5.59], [9.522, 6.984, 15.258], [10.302, 9.233, 12.138], [1.584, 2.358, 11.358], [8.337, 4.831, 12.878], [6.318, 6.711, 5.412], [4.278, 3.607, 10.62], [1.421, 1.264, 5.666], [6.242, 0.823, 10.559], [6.534, 1.057, 6.091], [5.37, 5.598, 6.103], [3.961, 10.05, 10.305], [4.063, 4.91, 9.675], [7.234, 8.573, 11.388], [2.795, 3.434, 11.57], [9.181, 1.003, 5.732], [1.27, 0.757, 8.963], [5.708, 8.211, 10.96], [8.01, 2.205, 11.954], [0.269, 9.429, 5.866], [5.67, 9.144, 5.898], [3.181, 8.171, 11.873], [3.627, 7.483, 9.369], [2.613, 5.385, 7.707], [1.984, 8.794, 14.192], [7.86, 4.992, 8.268], [8.038, 2.604, 7.448], [3.152, 7.864, 13.487], [3.978, 0.631, 5.866], [2.709, 4.539, 6.322], [9.204, 5.947, 10.412], [4.125, 8.455, 10.607], [3.137, 3.019, 6.62], [5.168, 0.045, 8.164], [8.206, 8.943, 8.491], [1.164, 9.982, 9.93], [0.126, 0.5, 6.249], [1.202, 4.577, 5.73], [2.591, 0.856, 8.036], [5.454, 3.801, 11.617], [9.595, 8.329, 7.912], [6.825, 8.054, 6.173], [2.803, 6.311, 13.639], [2.78, 1.459, 6.535], [4.279, 2.21, 9.735], [8.992, 4.563, 5.928], [8.915, 6.088, 12.038], [10.44, 6.802, 5.938], [6.126, 1.463, 13.335], [10.389, 5.257, 6.411], [0.417, 10.392, 11.329], [3.793, 6.082, 8.547], [7.376, 9.897, 12.33], [9.203, 3.462, 9.822], [6.899, 0.924, 12.045], [3.939, 5.173, 5.435], [8.042, 10.459, 7.925], [7.034, 8.044, 7.802], [0.086, 0.824, 7.862], [4.993, 6.322, 7.504], [9.786, 8.22, 6.297], [7.77, 4.099, 6.918], [8.116, 8.858, 10.065], [9.235, 4.966, 9.137], [4.896, 0.696, 9.642], [6.305, 4.276, 6.26], [5.329, 0.082, 6.541], [9.362, 2.496, 11.079], [7.97, 1.132, 6.813], [10.423, 5.112, 8.045], [9.78, 0.961, 10.77], [4.854, 3.673, 19.652], [10.246, 3.562, 19.573], [6.15, 7.157, 23.191], [10.196, 7.203, 19.68], [7.955, 4.965, 16.022], [10.125, 10.212, 15.25], [5.236, 1.888, 17.329], [3.843, 5.194, 16.398], [8.912, 1.905, 21.429], [2.192, 8.902, 22.818], [4.778, 0.154, 21.718], [1.531, 0.913, 12.111], [10.026, 3.655, 21.718], [7.016, 5.588, 19.368], [6.19, 5.4, 21.235], [7.828, 1.963, 16.273], [6.592, 7.212, 15.947], [5.907, 5.237, 17.829], [8.592, 7.151, 23.244], [3.34, 0.153, 23.242], [3.663, 5.404, 21.43], [10.521, 0.047, 19.584], [0.899, 7.155, 23.19], [2.004, 9.737, 17.385], [6.15, 3.653, 23.193], [0.942, 8.901, 21.233], [3.34, 3.653, 23.246], [2.192, 5.403, 22.818], [8.591, 0.152, 23.242], [7.444, 8.902, 22.819], [1.933, 6.946, 18.565], [2.192, 1.901, 22.818], [4.886, 9.079, 17.542], [0.94, 5.404, 21.232], [10.097, 1.628, 17.485], [0.697, 8.705, 18.819], [5.098, 7.064, 19.658], [3.663, 1.904, 21.429], [8.914, 8.902, 21.429], [8.912, 5.404, 21.428], [8.466, 6.928, 16.916], [4.602, 8.175, 14.112], [7.386, 7.507, 18.62], [0.21, 3.154, 11.854], [8.591, 3.654, 23.245], [6.19, 1.895, 21.236], [5.524, 8.969, 15.652], [0.94, 1.894, 21.234], [3.706, 0.471, 17.686], [7.476, 3.476, 19.09], [7.443, 1.901, 22.82], [6.166, 9.004, 19.114], [6.011, 2.173, 19.172], [0.522, 5.416, 18.909], [0.832, 1.841, 19.128], [6.041, 1.603, 15.443], [4.777, 3.654, 21.722], [5.815, 5.277, 15.906], [3.34, 7.153, 23.243], [6.191, 8.901, 21.235], [2.141, 4.207, 18.519], [10.028, 0.154, 21.716], [7.443, 5.403, 22.82], [3.663, 8.903, 21.428], [0.9, 3.655, 23.188], [4.778, 7.155, 21.719], [6.15, 0.154, 23.191], [0.899, 0.153, 23.19], [2.455, 1.838, 16.385], [8.796, 0.172, 16.838], [0.863, 4.171, 14.47], [10.028, 7.154, 21.716], [4.4, 0.194, 15.533], [7.091, 10.158, 15.569], [5.004, 0.254, 19.548], [5.882, 3.579, 14.83], [9.646, 8.697, 17.475], [9.574, 5.082, 14.768], [8.828, 5.554, 18.412], [7.454, 10.414, 18.403], [7.902, 7.357, 12.214], [6.733, 3.598, 12.986], [8.89, 3.516, 17.468], [1.697, 10.605, 15.478], [10.366, 6.408, 12.716], [1.495, 5.042, 12.793], [2.676, 1.358, 19.042], [2.049, 3.935, 16.302], [3.765, 5.586, 18.598], [10.345, 8.429, 14.034], [10.652, 4.76, 16.969]]}, "run_times": ["melt and quench of 2 cells with the learned potential PET-MAD, 64 runs (163 atoms): 2,110 to 5,695 s each on 4 vCPUs (AMD EPYC, Intel Xeon).", "r²SCAN relaxation in VASP, 128 runs (163 atoms): 940 to 15,876 s each on 16 vCPUs (AMD EPYC, Intel Xeon).", "HSE06 single point in VASP, 4 runs (163 atoms): 1,570 to 2,206 s each on 16 vCPUs (AMD EPYC)."]}